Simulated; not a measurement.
{"formula": "CsCl", "space_group": "Pm-3m", "property": "the optical frequencies, with the atoms that move in each", "method": {"name": "lattice dynamics at Γ, starting from the crystal as relaxed in vdW-DF2", "program": "VASP 6.6.1", "run_in": "vdW-DF2", "as_run": ["VASP calculated the vibrations at Γ from displacements in vdW-DF2, for the relaxed crystal."], "in_general": "The harmonic frequencies at the zone centre of the primitive cell are calculated in the ground state's own method and magnetic order, for a metal or an insulator. They leave out the longitudinal shift, anharmonicity and the rest of the zone, so they can't show that a crystal is stable. Against 15 or more crystals' measurements, r²SCAN's and HSE06's highest frequency was typically 2 or 3% off, more if soft. Our DFT code gives the force constants, or VASP the forces on displaced atoms, from which our own scripts take them. The scripts impose the crystal's symmetry and the acoustic sum rule, and find the modes."}, "notes": ["VASP calculated the vibrations at Γ from displacements in vdW-DF2, for the relaxed crystal."], "structure": {"cell": {"a": 4.214}, "sites": [["Cs", "1a", 0, 0, 0], ["Cl", "1b", 0.5, 0.5, 0.5]], "relaxed_in": "vdW-DF2", "starting_structure": "a measured one from the Crystallography Open Database"}, "values": {"lowest_optical_vibration_at_Γ_in_cm⁻¹": 93, "highest_vibration_at_Γ_without_the_longitudinal_shift_in_cm⁻¹": 93}, "notes_on_the_results": {"notes": ["Optical vibrations at Γ in cm⁻¹: 93 (×3). Its kinetic energy is 79% Cl and 21% Cs. In a polar crystal these are the transverse frequencies.", "Each element's frequency in cm⁻¹, if one of its atoms moved in every primitive cell, all in step, with the other atoms held, as a root mean square over sites and directions: Cs 43 and Cl 83. The root mean square of all the frequencies at Γ, with the three acoustic ones as zero, is 66 cm⁻¹."]}, "run_times": {"this_calculation": ["VASP, vdW-DF2 forces in one displaced cell for Γ phonons, 2 runs (2 atoms, 128 k-points): 20 to 26 s each on 16 vCPUs (AMD EPYC)."]}}